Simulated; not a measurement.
{"fragment": "Mo(NH3)I4", "formula": "MoH3NI4", "face": "β-Mo₂N(001)", "about": "Part of a network of reactions for the thermal atomic layer deposition of Mo2N on itself. The slab was cut from the crystal at rev-vdW-DF2's lattice (a = 4.244, c = 7.987 Å), and is 10.3 Å thick, with its lowest 67% of atoms held and Mo and N outermost. In rev-vdW-DF2 it had the lowest surface energy of 12 endings with the film's own formula, of 8 low-index faces that aren't polar, each in its smallest cell. In rev-vdW-DF2's tests of this slab with Cl, CO and an adatom, a finer k-mesh than the energies' moved an energy of adsorption by up to 0.03 eV (1.3%), a wider cell (where the site was the same) by 0.01 eV (0.4%), and more held layers by 0.01 eV (0.6%), where the percentages are of those energies' mean size. In rev-vdW-DF2 3.5% of the bulk crystal's phonon modes are imaginary, down to 125i cm⁻¹, so it may distort, though this slab didn't. By that functional's static energies this ending would take up more N wherever the film is stable, so a lone fragment here binds to a face that would probably be partly covered. Vibrations are taken on a rigid slab, so by the reduced mass the stretch of a bond to one of its N, other than H's, can be a quarter or more too low. The film is taken to be this form of the crystal, though it may grow in another, or be amorphous.", "method": "Plane-wave PAW DFT. rev-vdW-DF2 made the structures and vibrations, from starts that learned potentials proposed, and r²SCAN+rVV10, optB88-vdW and RPBE are single points on those structures. optB88-vdW is close kin to rev-vdW-DF2, so their agreement shows little, and RPBE has no dispersion, so it binds large fragments too weakly. A star marks what is adsorbed. Each fragment is alone in its cell on a clean face, where a film that grows is crowded and rough. Energies are electronic, with no zero-point energy unless they say so. The slab is Mo72N36, with its lowest 72 atoms held, in a cell of 1.08 nm² by 27.5 Å, with a dipole correction. Its k-mesh is 2×2 shifted for structures and 3×3 shifted for energies, which are extrapolated from a Gaussian smearing of 0.2 eV. Each energy had a search for lower electronic states. rev-vdW-DF2's also tested for a magnet, and the other methods have spin only where it found one. Free molecules and solids were relaxed in rev-vdW-DF2 too, in cells and meshes of their own, and each method has one cutoff for them and the slab. Atoms count as bonded within 1.22 times the sum of their covalent radii plus 0.1 Å, and hollows of different stacking aren't told apart. Wavenumbers are with the slab held still, so by the reduced mass the stretch of a bond to one of its atoms is too low, by up to about half where that atom is much the lighter.", "search": "The learned potential PET-MAD relaxed 112 starts, which were made by docking it at random sites. It then tried 96 changes to the lowest. Another learned potential relaxed 144 more starts. DFT relaxed 5 of the proposed structures.", "known_errors": ["Against 9 binding energies of H, O and small molecules on Ru, Rh and Ir, derived from measurements, the mean absolute error was 0.33 eV (29% of the mean size) in rev-vdW-DF2, 0.49 (43%) in r²SCAN+rVV10, 0.33 (29%) in optB88-vdW and 0.29 (25%) in RPBE. In rev-vdW-DF2, all of them were too strong. RPBE's error is mostly that of NH₃ and two alkanes, which it binds too weakly or not at all. In rev-vdW-DF2, 7 differences between them of over 0.2 eV (0.61 on average) were 25% off, and 100% had the right sign. So rev-vdW-DF2 missed our pass mark (0.2 eV and 25%, with differences under 50% off and 85% right in sign). Trends between faces are barely tested. No measured case had a halogen, a precursor or a large ligand, or was on Mo or a compound.", "In all 26 whole reactions that were checked against tabulated enthalpies (of metal halides, carbonyls and RuO₄), all four methods put the way from the gaseous precursor to the film too far uphill, by a mean 1.6 to 1.9 eV a molecule (47% to 57% of the mean size). Their spread doesn't show this error, and how it's shared among the steps is unknown.", "A random 75 early fragments were searched again, about three times as hard and from another seed. In rev-vdW-DF2 that found a state over 0.1 eV lower (3% of a mean formation energy) in 6 of them, by at most 0.8 eV. The larger ones among them had had about 50 to 65 starts on PET-MAD, where later ones have 112."], "first_starts_that_became_something_else_on_PET-MAD": {"Mo(NH3)I3* + I*": 36, "MoI* + NH3* + 3 I*": 24, "Mo(NH3)I2* + 2 I*": 8, "Mo(NH3)I* + 3 I*": 8, "others": 2}, "outcome": "No minimum was found in which it stays whole. In rev-vdW-DF2 the lowest of its starts relaxed to Mo(NH3)I* + 3 I*.", "run_times": ["a search for a fragment's poses with the learned potential PET-MAD (117 atoms): 1,659 s on 16 vCPUs (Intel Xeon).", "relaxations with a learned potential, and not DFT (117 atoms): 36 s on one shared H100.", "rev-vdW-DF2 relaxation of a slab, 6 runs (108 to 117 atoms): 56 to 985 s each on 16 vCPUs (AMD EPYC, Intel Xeon).", "rev-vdW-DF2 single point on a slab, with a search for lower electronic states, 2 runs (108 atoms): 31 to 1,487 s each on 16 vCPUs (AMD EPYC, Intel Xeon).", "r²SCAN+rVV10 single point on a slab, with a search for lower electronic states (108 atoms): 227 s on 16 vCPUs (AMD EPYC).", "optB88-vdW single point on a slab, with a search for lower electronic states (108 atoms): 95 s on 16 vCPUs (Intel Xeon).", "RPBE single point on a slab, with a search for lower electronic states (108 atoms): 122 s on 16 vCPUs (Intel Xeon)."]}